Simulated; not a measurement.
{"formula": "La2Hf2O7", "space_group": "P2_1", "property": "dielectric response", "method": {"name": "r²SCAN perturbation theory, at 0 K", "program": "dft", "known_error": "In our tests against measurements, in r²SCAN, electronic permittivities under 5, in transition metals' compounds, were typically 10% off (4 crystals), and static ones from 20 to 40 were 16% off (20, mostly measured at room temperature)."}, "notes": ["The indices and the reflectance, at normal incidence, hold well below the gap and above the vibrations, and the polarisability is by Clausius and Mossotti's relation. A single permittivity is a mean over directions, and the single index and the reflectance follow from the mean electronic permittivity. The principal indices are listed lowest first, and the birefringence is their spread.", "Tensors have x along a and y in the plane of a and b, and a Born tensor is that of the atom at its site's listed position, with a row for each direction of the field. An element's sites are numbered in the structure's order.", "The listed frequencies are harmonic, at Γ and transverse, with each degenerate set given once. Stability away from Γ wasn't calculated.", "The static permittivity is for a cell that keeps its shape, so it leaves out any part from a piezoelectric strain.", "The values leave out spin–orbit coupling.", "The remaining notes are on the crystal's structure and ground state.", "The gap in r²SCAN is typically 20 to 30% too narrow, by our tests."], "structure": {"cell": {"a": 8.038, "b": 5.726, "c": 13.765, "beta": 98.4}, "sites": [["La", "2a", 0.1425, 0, 0.069], ["La", "2a", 0.2278, 0.4459, 0.4052], ["La", "2a", 0.2815, 0.9353, 0.6204], ["La", "2a", 0.3566, 0.441, 0.9014], ["Hf", "2a", 0.0294, 0.4462, 0.6141], ["Hf", "2a", 0.0769, 0.9481, 0.8173], ["Hf", "2a", 0.4163, 0.4544, 0.1792], ["Hf", "2a", 0.4729, 0.9464, 0.3836], ["O", "2a", 0.0165, 0.1322, 0.6816], ["O", "2a", 0.0485, 0.7262, 0.5167], ["O", "2a", 0.0852, 0.2183, 0.9137], ["O", "2a", 0.1184, 0.6634, 0.7219], ["O", "2a", 0.1283, 0.7259, 0.9295], ["O", "2a", 0.1753, 0.3622, 0.1986], ["O", "2a", 0.2245, 0.0196, 0.3953], ["O", "2a", 0.2712, 0.3574, 0.5849], ["O", "2a", 0.3255, 0.0446, 0.802], ["O", "2a", 0.3774, 0.7514, 0.1067], ["O", "2a", 0.4078, 0.2444, 0.0595], ["O", "2a", 0.4293, 0.6257, 0.3206], ["O", "2a", 0.461, 0.7261, 0.5182], ["O", "2a", 0.4924, 0.6596, 0.7255]], "relaxed_in": "r²SCAN", "starting_structure": "a calculated one from the Materials Project"}, "values": {"static_permittivity": 30.0, "electronic_permittivity": 4.32, "ionic_permittivity": 25.7, "refractive_index": 2.08, "principal_refractive_indices": [2.045, 2.089, 2.105], "birefringence": 0.06, "reflectance_below_the_gap": 0.123, "electronic_polarisability_Å3_per_formula_unit": 19.7, "static_permittivity_tensor": [[24.4, 0, 0.4], [0, 29.1, 0], [0.4, 0, 36.6]], "electronic_permittivity_tensor": [[4.36, 0, 0], [0, 4.43, 0], [0, 0, 4.18]], "born_charges_e": [{"site": "La1", "mean": 4.2, "tensor": [[4.38, -0.17, 0.15], [-0.19, 4.41, 0.18], [0.13, 0.21, 3.81]]}, {"site": "La2", "mean": 4.13, "tensor": [[4.34, 0.01, -0.02], [0.03, 4.12, -0.31], [0, -0.16, 3.95]]}, {"site": "La3", "mean": 4.04, "tensor": [[4.23, 0.03, 0], [0.03, 4.2, 0.06], [-0.02, 0.1, 3.69]]}, {"site": "La4", "mean": 4.27, "tensor": [[4.51, -0.12, -0.11], [-0.15, 4.33, 0.02], [-0.1, -0.22, 3.97]]}, {"site": "Hf1", "mean": 5.25, "tensor": [[5.31, 0.07, 0.13], [0.19, 5.96, 0.22], [0.2, 0.18, 4.47]]}, {"site": "Hf2", "mean": 5.21, "tensor": [[5.21, 0.58, 0.02], [0.06, 4.74, -0.16], [-0.24, 0.32, 5.7]]}, {"site": "Hf3", "mean": 5.2, "tensor": [[5.11, 0.59, -0.04], [0.05, 5.15, 0.05], [0.22, -0.25, 5.36]]}, {"site": "Hf4", "mean": 5.16, "tensor": [[5.23, 0.06, -0.14], [0.14, 5.86, -0.2], [-0.21, -0.2, 4.4]]}, {"site": "O1", "mean": -2.79, "tensor": [[-2.33, -0.31, -0.3], [-0.22, -3.25, 0.97], [-0.23, 0.89, -2.78]]}, {"site": "O2", "mean": -2.7, "tensor": [[-2.29, -0.03, -0.13], [-0.04, -3.04, 0.76], [-0.1, 0.59, -2.77]]}, {"site": "O3", "mean": -2.62, "tensor": [[-2.28, 0.22, 0.15], [0.21, -2.91, -0.42], [0.18, -0.57, -2.66]]}, {"site": "O4", "mean": -2.62, "tensor": [[-1.8, -0.3, -0.03], [-0.25, -3.01, -1.1], [-0.05, -1.22, -3.06]]}, {"site": "O5", "mean": -2.67, "tensor": [[-2.28, 0.18, 0.03], [0.22, -2.83, 0.33], [0.09, 0.38, -2.88]]}, {"site": "O6", "mean": -2.62, "tensor": [[-4.21, -0.02, 0.03], [-0.08, -1.65, -0.33], [0.03, -0.31, -2.0]]}, {"site": "O7", "mean": -2.7, "tensor": [[-4.23, -0.01, 0.02], [-0.02, -2.53, -0.06], [0.01, 0, -1.33]]}, {"site": "O8", "mean": -2.73, "tensor": [[-3.76, 0.01, -0.02], [-0.02, -2.5, 0.18], [-0.01, 0.23, -1.93]]}, {"site": "O9", "mean": -2.69, "tensor": [[-3.88, -0.06, -0.03], [-0.08, -1.93, -0.34], [0, -0.49, -2.25]]}, {"site": "O10", "mean": -2.64, "tensor": [[-2.72, 0.23, -0.22], [0.26, -3.28, 0.85], [-0.3, 1.06, -1.91]]}, {"site": "O11", "mean": -2.67, "tensor": [[-2.07, 0.12, 0.02], [0.14, -2.63, -0.34], [-0.06, -0.28, -3.3]]}, {"site": "O12", "mean": -2.77, "tensor": [[-2.39, -0.32, 0.29], [-0.22, -3.22, -0.79], [0.24, -0.79, -2.69]]}, {"site": "O13", "mean": -2.67, "tensor": [[-2.29, 0.04, 0.13], [0.05, -3.0, 0.71], [0.1, 0.53, -2.73]]}, {"site": "O14", "mean": -2.6, "tensor": [[-1.76, 0.28, 0.08], [0.22, -3.0, -1.07], [0.12, -1.1, -3.04]]}], "infrared_active_frequencies_cm-1": [40, 47, 65, 66, 69, 70, 80, 85, 86, 92, 97, 97, 100, 100, 107, 108, 111, 113, 113, 115, 119, 122, 124, 127, 130, 130, 132, 133, 142, 144, 145, 148, 165, 165, 167, 172, 175, 177, 179, 184, 185, 188, 196, 197, 197, 206, 210, 211, 220, 224, 225, 230, 233, 237, 239, 240, 250, 251, 258, 261, 263, 264, 267, 268, 273, 276, 278, 286, 287, 295, 296, 298, 299, 307, 313, 314, 329, 332, 334, 337, 339, 347, 350, 351, 352, 363, 368, 371, 384, 390, 393, 416, 424, 427, 444, 450, 453, 462, 481, 482, 492, 494, 494, 507, 508, 511, 514, 524, 529, 532, 534, 537, 556, 560, 565, 572, 584, 588, 594, 595, 597, 673, 674, 735, 742, 743, 749, 775, 781], "permittivity_that_each_adds": [4.33, 0.46, 0.02, 0.3, 0.14, 1.26, 0.54, 0.04, 0.42, 0.0, 0.05, 0.28, 0.0, 0.5, 0.02, 0.22, 0.1, 0.14, 0.19, 0.01, 0.01, 0.05, 0.55, 0.03, 0.06, 0.05, 0.36, 0.36, 0.18, 0.53, 0.59, 0.32, 0.05, 0.04, 0.04, 0.03, 0.41, 0.01, 0.3, 0.01, 0.2, 0.08, 0.05, 0.09, 0.1, 0.02, 0.12, 0.08, 0.02, 0.19, 0.17, 0.75, 0.05, 0.01, 0.15, 1.42, 0.56, 1.45, 0.55, 0.0, 0.82, 0.08, 0.67, 0.0, 0.3, 0.1, 0.13, 0.67, 0.67, 0.44, 0.12, 0.15, 0.16, 0.0, 0.34, 0.0, 0.0, 0.03, 0.04, 0.16, 0.1, 0.18, 0.02, 0.05, 0.06, 0.03, 0.02, 0.02, 0.01, 0.09, 0.02, 0.01, 0.03, 0.0, 0.02, 0.03, 0.06, 0.02, 0.02, 0.0, 0.03, 0.04, 0.01, 0.12, 0.04, 0.1, 0.02, 0.09, 0.01, 0.05, 0.0, 0.25, 0.07, 0.03, 0.01, 0.0, 0.01, 0.0, 0.01, 0.05, 0.0, 0.01, 0.02, 0.0, 0.01, 0.0, 0.01, 0.0, 0.0], "other_optical_frequencies_cm-1": [], "highest_polar_longitudinal_frequency_cm-1": 782}, "measured": ["Measured on La2Hf2O7 (pyrochlore, Fd-3m): highest zone-centre phonon 755 cm⁻¹ (powder, highest Raman-active mode, F2g, Raman spectroscopy).", "Measured on La2Hf2O7 (pyrochlore, Fd-3m): static permittivity 22 (298 K, approximate, 25 nm epitaxial film on Si(001), high frequency, C-V accumulation capacitance)."], "ground_state": {"method": "r²SCAN", "program": "dft", "energy_above_hull_meV_per_atom": 40, "magnetic_order": "none"}, "notes_on_the_results": {"notes": ["Of the 25.7 that the ions add to the mean permittivity, 4.33 comes from the vibration at 40 cm⁻¹ (kinetic energy 47% La, 36% Hf and 18% O). The polar vibrations' mean frequency, weighted by what each adds and taken over inverse squares, is 80 cm⁻¹.", "The lowest optical vibration's kinetic energy is 47% La, 36% Hf and 18% O, and the highest one's 100% O.", "The remaining notes are on the crystal's structure and ground state.", "The crystal lies 40 meV per atom above another structure of this formula, one from the Materials Project in space group Fd-3m."]}, "run_times": {"this_property": ["r²SCAN DFPT Γ-point phonons, permittivity and Born charges with their ground state (44 atoms, 18 k-points, further k-points of its own for the field's response): 7.2 min on 16 vCPUs (AMD EPYC)."]}}